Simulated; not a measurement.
{"formula": "RbTi2(PO4)3", "space_group": "R-3c", "property": "the elastic constants, and the bulk, shear and Young's moduli", "method": {"name": "small strains, starting from the crystal as relaxed in optB88-vdW", "program": "VASP 6.6.1", "run_in": "optB88-vdW", "as_run": ["VASP strained the relaxed crystal, in optB88-vdW."], "by_quantity": ["bulk modulus: optB88-vdW, Hill's mean"], "in_general": "The cell is strained slightly along each independent direction, its atoms are relaxed, and the elastic constants are read from the stresses, in the ground state's own method and magnetic order. The moduli are Hill's means for a dense polycrystal at 0 K. They say how a perfect crystal gives at first, and nothing of when it yields or breaks. Our DFT code, VASP or ABINIT gives the forces and stresses, and our own scripts fit the constants to them. Outside our DFT code they also relax the atoms, and they correct VASP's stress for its cutoff."}, "notes": ["VASP strained the relaxed crystal, in optB88-vdW."], "values": {"bulk_modulus_in_GPa": 118, "shear_modulus_in_GPa": 58, "Young's_modulus_in_GPa": 149}, "structure": {"cell": {"a": 8.36, "c": 23.803}, "sites": [["Rb", "6b", 0, 0, 0], ["Ti", "12c", 0, 0, 0.1511], ["P", "18e", 0.2786, 0, 0.25], ["O", "36f", 0.032, 0.2011, 0.8978], ["O", "36f", 0.0681, 0.2131, 0.1995]], "relaxed_in": "optB88-vdW", "starting_structure": "a measured one from the Crystallography Open Database"}, "notes_on_the_results": {"notes": ["Elastic constants in GPa (atoms relaxed under strains of about 1%, x along a and y in the plane of a and b): C₁₁ = 164, C₁₂ = 67.0, C₁₃ = 102, C₃₃ = 225, C₄₄ = 80.9, C₁₄ = −11.4.", "A polycrystal, by Hill's mean: bulk modulus 118 GPa, shear modulus 57.8 GPa, Young's modulus 149 GPa, Poisson's ratio 0.29."]}, "run_times": {"this_calculation": ["The learned potential PET-OMat, finite-difference Hessian to precondition DFT's relaxation, 5 runs (36 atoms): 12 to 15 s each on 4 vCPUs (AMD EPYC), summing to 69 s.", "VASP, optB88-vdW relaxation in a fixed cell for the elastic constants, 5 runs (36 atoms, 50 k-points): from 6.3 min (2 steps) to 17 min (3 steps) on 32 vCPUs, summing to 65 min.", "Together these used 35 vCPU-hours."]}}